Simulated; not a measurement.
{"material": "amorphous Al₀.₉Ga₀.₁O₀.₉₁N₀.₃₉ on GaN", "family": "amorphous insulators on GaN and silicon carbide", "design": {"channel": "GaN", "host": "Al", "guest": "Ga", "share": 0.1, "nitrogen": 0.3}, "what": "one cell of amorphous Al₀.₉Ga₀.₁O₀.₉₁N₀.₃₉", "formula": "Al50Ga6N22O51", "method": "Quenched from the melt with the learned potential PET-MAD, which also gave the vibrations, and relaxed with its cell in r²SCAN (our DFT code). The gap with vibrations is from one snapshot, so its difference from the gap at rest is noisy. A gap is at Γ. It passes over one filled level for every 20 anions, and up to as many empty ones that are spread over fewer than ten atoms. The optical permittivity is from r²SCAN in VASP.", "check_against_measurements": {"summary": "Barriers for holes were compared with 18 photoemission values from three groups, mostly of simple oxides on GaN. A change of insulator within one group's values was 0.63 eV off, against 1.03 eV for predicting no change, but among the metal oxides alone it was hardly better than predicting no change. Barriers for electrons failed the same check (1.6 eV off, no better than no change), and oxynitrides, the interface's own dipole and the other properties are unchecked.", "properties": {"barrier for holes": {"bar": "missed, with an error in a change of 0.63 eV, where 0.5 was allowed and predicting no change gives 1.03", "least_change_taken_as_resolved": "0.65 eV"}}, "failed": {"barrier for electrons": "an error in a change of 1.63 eV, against a bar of 0.50 and 1.60 for predicting no change"}}, "known_limit": "Against 12 measured cases on GaN and SiC, ten of this method's conduction edges were within about 0.8 eV, as often high as low. MgO's was about 3 eV too low, and that of an oxide of Al and Ti 1.5 eV too high. So a change in the barrier for electrons between insulators was no better than predicting none.", "caveats": ["By our own rule, a cell is partly crystallised if its cations' strongest Bragg peak is over half a perfect crystal's. Glassy ones have 0.15 to 0.4 of it, and some lie between.", "The hybrid's gaps of these glasses can miss those of real films by about 2 eV either way. Silica's is 9.9 eV against a measured 8.9 (Afanas'ev and Stesmans, 2000), and MgO's barriers on GaN are 2.3 eV for holes and 0.1 for electrons, against a measured 1.2 and 2.8 (Supardan and colleagues, 2019)."], "quench_ps": 14.1, "partly_crystallised": false, "gap_ev": {"r2scan": 2.763, "hse06": 3.616, "dielectric_dependent_pbe0": 4.886, "dielectric_dependent_pbe0_with_vibrations": 4.761}, "cations": {"Al": {"anions_around": 4.22, "median_bond_angstrom": 1.825}, "Ga": {"anions_around": 4.0, "median_bond_angstrom": 1.922}}, "largest_force_left_ev_angstrom": 0.191, "structure_from_learned_potential": {"lattice_angstrom": [[11.63, 0.0, 0.0], [0.0, 11.63, 0.0], [0.0, 0.0, 11.63]], "sites_fractional": [["O", 0.4705, 0.7039, 0.993], ["O", 0.1084, 0.654, 0.5385], ["N", 0.1678, 0.0259, 0.0017], ["Al", 0.4181, 0.461, 0.9808], ["N", 0.5503, 0.7271, 0.2394], ["Al", 0.885, 0.4518, 0.4948], ["N", 0.9548, 0.4796, 0.6362], ["N", 0.469, 0.5117, 0.4075], ["Al", 0.7412, 0.9364, 0.978], ["O", 0.2736, 0.8163, 0.3663], ["O", 0.0723, 0.1037, 0.4112], ["N", 0.9397, 0.429, 0.1163], ["O", 0.67, 0.4045, 0.0409], ["N", 0.3527, 0.9105, 0.9416], ["Al", 0.6533, 0.5014, 0.6554], ["O", 0.3348, 0.8527, 0.1664], ["O", 0.6235, 0.2354, 0.7717], ["Al", 0.1895, 0.8934, 0.9119], ["O", 0.8461, 0.8242, 0.9779], ["Ga", 0.6388, 0.4563, 0.3973], ["Al", 0.2697, 0.2399, 0.6773], ["Al", 0.9634, 0.7617, 0.2511], ["O", 0.8271, 0.0019, 0.5195], ["Al", 0.4888, 0.7201, 0.6478], ["Al", 0.4825, 0.8223, 0.909], ["Al", 0.0982, 0.9869, 0.1366], ["Al", 0.4109, 0.1829, 0.2014], ["Ga", 0.5025, 0.6759, 0.3823], ["Al", 0.0307, 0.6259, 0.669], ["O", 0.0332, 0.1665, 0.8748], ["N", 0.933, 0.5217, 0.3709], ["Al", 0.8006, 0.9704, 0.3796], ["Al", 0.1107, 0.0448, 0.5415], ["Al", 0.0644, 0.8961, 0.7038], ["O", 0.7588, 0.262, 0.9214], ["Al", 0.3559, 0.142, 0.4777], ["O", 0.7203, 0.4487, 0.7826], ["Al", 0.1967, 0.3524, 0.3594], ["Al", 0.8655, 0.5117, 0.2337], ["Al", 0.8694, 0.4028, 0.7563], ["O", 0.1282, 0.5141, 0.0405], ["N", 0.5628, 0.216, 0.2246], ["O", 0.6135, 0.9085, 0.9044], ["Al", 0.8262, 0.0842, 0.1548], ["N", 0.0905, 0.7047, 0.3273], ["Al", 0.5759, 0.9671, 0.7587], ["Al", 0.0709, 0.5728, 0.4116], ["N", 0.9929, 0.7587, 0.7296], ["Al", 0.4095, 0.4812, 0.5732], ["Al", 0.6683, 0.315, 0.1723], ["Al", 0.2893, 0.5404, 0.752], ["O", 0.2776, 0.6593, 0.1397], ["O", 0.3142, 0.5448, 0.9053], ["N", 0.703, 0.9792, 0.1315], ["Ga", 0.8484, 0.3341, 0.0246], ["Al", 0.7852, 0.2742, 0.5667], ["Al", 0.4185, 0.1942, 0.8979], ["O", 0.1136, 0.2779, 0.6732], ["Al", 0.5523, 0.2567, 0.6429], ["Al", 0.9806, 0.7694, 0.8841], ["N", 0.219, 0.0272, 0.2276], ["O", 0.6178, 0.6423, 0.6427], ["O", 0.2121, 0.9216, 0.7579], ["O", 0.9621, 0.0467, 0.1], ["O", 0.8941, 0.2924, 0.4652], ["Al", 0.9784, 0.0418, 0.9437], ["N", 0.3754, 0.6122, 0.6475], ["O", 0.7153, 0.0325, 0.7395], ["O", 0.2376, 0.1213, 0.573], ["Ga", 0.3891, 0.4799, 0.257], ["Al", 0.7615, 0.1592, 0.8116], ["Al", 0.1051, 0.3816, 0.1401], ["Ga", 0.6701, 0.8439, 0.2379], ["O", 0.1689, 0.2861, 0.0459], ["N", 0.6379, 0.9611, 0.3554], ["O", 0.3769, 0.1504, 0.0451], ["O", 0.8257, 0.0537, 0.9228], ["Al", 0.7089, 0.0467, 0.5907], ["O", 0.1167, 0.8942, 0.5451], ["O", 0.0268, 0.0487, 0.667], ["Al", 0.173, 0.1787, 0.9461], ["O", 0.7946, 0.2315, 0.1436], ["Al", 0.0036, 0.1867, 0.7263], ["O", 0.4594, 0.0717, 0.8002], ["O", 0.4958, 0.7811, 0.4971], ["Al", 0.6229, 0.5339, 0.1226], ["O", 0.1402, 0.5363, 0.7373], ["O", 0.417, 0.2142, 0.5969], ["O", 0.2927, 0.3988, 0.6529], ["Al", 0.2019, 0.7657, 0.2268], ["N", 0.0815, 0.2796, 0.2735], ["Al", 0.3229, 0.999, 0.0716], ["O", 0.6618, 0.1903, 0.5512], ["N", 0.7295, 0.4311, 0.5299], ["Al", 0.5935, 0.0585, 0.23], ["N", 0.8578, 0.2452, 0.706], ["O", 0.9315, 0.6332, 0.9417], ["Al", 0.115, 0.4235, 0.6295], ["Ga", 0.9586, 0.2077, 0.352], ["O", 0.1485, 0.4405, 0.4733], ["N", 0.4773, 0.3412, 0.9074], ["O", 0.8845, 0.6577, 0.1737], ["O", 0.4001, 0.0039, 0.4298], ["N", 0.4705, 0.8411, 0.7476], ["O", 0.8582, 0.091, 0.3041], ["O", 0.0259, 0.9183, 0.8708], ["O", 0.2768, 0.2018, 0.8287], ["Al", 0.3579, 0.9495, 0.7865], ["Al", 0.6359, 0.3493, 0.8847], ["O", 0.9405, 0.4017, 0.8883], ["Al", 0.5286, 0.9278, 0.4667], ["Al", 0.3356, 0.9434, 0.2973], ["O", 0.0712, 0.8407, 0.1644], ["Al", 0.1733, 0.1505, 0.3019], ["O", 0.5743, 0.9805, 0.5967], ["N", 0.3109, 0.2283, 0.3472], ["N", 0.4646, 0.5072, 0.1243], ["Al", 0.4243, 0.722, 0.1311], ["O", 0.1438, 0.7461, 0.9423], ["O", 0.2346, 0.4483, 0.2502], ["Al", 0.8244, 0.6867, 0.0357], ["N", 0.7028, 0.4613, 0.2506], ["Al", 0.2185, 0.6265, 0.0013], ["Al", 0.9912, 0.5043, 0.9841], ["O", 0.5304, 0.4081, 0.6306], ["O", 0.4424, 0.0273, 0.2103], ["Al", 0.1538, 0.7779, 0.4584], ["O", 0.6892, 0.6407, 0.0478], ["O", 0.8404, 0.8435, 0.3013]]}, "structure_after_r2scan": {"lattice_angstrom": [[11.853, 0.127, 0.19], [0.127, 11.381, 0.021], [0.19, 0.021, 11.626]], "sites_fractional": [["O", 0.4679, 0.6773, 0.9808], ["O", 0.1105, 0.6428, 0.5356], ["N", 0.1693, 0.0359, 0.9909], ["Al", 0.4339, 0.5095, 0.9785], ["N", 0.6427, 0.6699, 0.2877], ["Al", 0.888, 0.4519, 0.4953], ["N", 0.9552, 0.4809, 0.6352], ["N", 0.4766, 0.5203, 0.4171], ["Al", 0.7353, 0.9331, 0.9799], ["O", 0.2527, 0.8252, 0.3552], ["O", 0.0836, 0.09, 0.3983], ["N", 0.9304, 0.4212, 0.1109], ["O", 0.6667, 0.4095, 0.0488], ["N", 0.3472, 0.8966, 0.9566], ["Al", 0.6502, 0.5047, 0.655], ["O", 0.4351, 0.7865, 0.2456], ["O", 0.6092, 0.2388, 0.7756], ["Al", 0.1826, 0.8932, 0.912], ["O", 0.8463, 0.8253, 0.9715], ["Ga", 0.6522, 0.492, 0.3988], ["Al", 0.2688, 0.2423, 0.6699], ["Al", 0.9597, 0.7563, 0.2542], ["O", 0.8239, 0.0091, 0.5242], ["Al", 0.4817, 0.7241, 0.6472], ["Al", 0.4816, 0.8131, 0.9117], ["Al", 0.097, 0.9883, 0.1239], ["Al", 0.42, 0.1771, 0.1972], ["Ga", 0.5073, 0.6914, 0.3707], ["Al", 0.0281, 0.626, 0.6685], ["O", 0.0221, 0.1675, 0.864], ["N", 0.9376, 0.5143, 0.3656], ["Al", 0.8027, 0.9755, 0.3854], ["Al", 0.1191, 0.043, 0.535], ["Al", 0.0695, 0.8988, 0.704], ["O", 0.7464, 0.2652, 0.9182], ["Al", 0.3601, 0.1416, 0.4697], ["O", 0.7149, 0.4553, 0.7828], ["Al", 0.2035, 0.3474, 0.3495], ["Al", 0.8643, 0.505, 0.2344], ["Al", 0.8621, 0.4069, 0.7534], ["O", 0.114, 0.5192, 0.0541], ["N", 0.5648, 0.2054, 0.2245], ["O", 0.6072, 0.9031, 0.9135], ["Al", 0.8285, 0.0784, 0.1561], ["N", 0.0821, 0.7001, 0.3299], ["Al", 0.5691, 0.9693, 0.766], ["Al", 0.0725, 0.5612, 0.4082], ["N", 0.9917, 0.7642, 0.7252], ["Al", 0.4126, 0.49, 0.5747], ["Al", 0.6674, 0.3102, 0.1774], ["Al", 0.281, 0.5426, 0.7557], ["O", 0.2648, 0.6964, 0.1244], ["O", 0.3009, 0.554, 0.9101], ["N", 0.7141, 0.9658, 0.138], ["Ga", 0.8307, 0.3385, 0.0213], ["Al", 0.782, 0.2752, 0.5605], ["Al", 0.4141, 0.2192, 0.8981], ["O", 0.1126, 0.2771, 0.6733], ["Al", 0.5475, 0.2587, 0.6422], ["Al", 0.9759, 0.7722, 0.88], ["N", 0.2325, 0.0062, 0.2055], ["O", 0.6103, 0.6472, 0.6405], ["O", 0.2164, 0.9238, 0.7621], ["O", 0.9625, 0.0498, 0.0901], ["O", 0.899, 0.2866, 0.4649], ["Al", 0.9619, 0.0467, 0.9354], ["N", 0.37, 0.6181, 0.6559], ["O", 0.7051, 0.0321, 0.7429], ["O", 0.2392, 0.1251, 0.5629], ["Ga", 0.4048, 0.4824, 0.2792], ["Al", 0.7505, 0.1624, 0.8093], ["Al", 0.0811, 0.3686, 0.13], ["Ga", 0.6983, 0.8229, 0.2582], ["O", 0.1486, 0.2914, 0.0239], ["N", 0.6436, 0.9551, 0.3597], ["O", 0.378, 0.164, 0.045], ["O", 0.8148, 0.0538, 0.9195], ["Al", 0.7019, 0.0467, 0.5941], ["O", 0.1266, 0.8899, 0.5495], ["O", 0.0301, 0.0511, 0.6582], ["Al", 0.1588, 0.1843, 0.9247], ["O", 0.7898, 0.2243, 0.1364], ["Al", 0.9961, 0.1903, 0.7165], ["O", 0.4517, 0.0749, 0.8134], ["O", 0.4852, 0.7859, 0.4969], ["Al", 0.6343, 0.5524, 0.1519], ["O", 0.1347, 0.5348, 0.7402], ["O", 0.4178, 0.2133, 0.59], ["O", 0.2898, 0.4018, 0.6452], ["Al", 0.1805, 0.7698, 0.2321], ["N", 0.0923, 0.272, 0.2633], ["Al", 0.3144, 0.0197, 0.0568], ["O", 0.6598, 0.1937, 0.5525], ["N", 0.7345, 0.4376, 0.5308], ["Al", 0.5966, 0.0431, 0.2274], ["N", 0.8496, 0.2461, 0.7015], ["O", 0.9303, 0.6313, 0.9372], ["Al", 0.1155, 0.424, 0.6265], ["Ga", 0.9689, 0.204, 0.3495], ["O", 0.1407, 0.4235, 0.469], ["N", 0.4737, 0.3691, 0.9145], ["O", 0.8826, 0.6579, 0.1721], ["O", 0.4051, 0.0004, 0.4212], ["N", 0.469, 0.843, 0.7548], ["O", 0.867, 0.0901, 0.3029], ["O", 0.0251, 0.9244, 0.8681], ["O", 0.2767, 0.214, 0.8235], ["Al", 0.357, 0.9504, 0.7991], ["Al", 0.6288, 0.3597, 0.8888], ["O", 0.9292, 0.4014, 0.8844], ["Al", 0.5308, 0.9296, 0.4703], ["Al", 0.3547, 0.9252, 0.2914], ["O", 0.0616, 0.8445, 0.166], ["Al", 0.1857, 0.1351, 0.2889], ["O", 0.5689, 0.984, 0.6007], ["N", 0.3134, 0.2176, 0.3336], ["N", 0.4688, 0.5354, 0.1422], ["Al", 0.4162, 0.6928, 0.1268], ["O", 0.1287, 0.7486, 0.9387], ["O", 0.2553, 0.4654, 0.2724], ["Al", 0.8244, 0.6868, 0.0343], ["N", 0.7122, 0.4456, 0.2551], ["Al", 0.2002, 0.6302, 0.0025], ["Al", 0.9879, 0.4987, 0.9796], ["O", 0.5296, 0.4123, 0.6319], ["O", 0.448, 0.0144, 0.1972], ["Al", 0.148, 0.7722, 0.4574], ["O", 0.6893, 0.6475, 0.0487], ["O", 0.8514, 0.8442, 0.3171]]}, "run_times": ["r²SCAN and HSE06 on the channel's crystal in our DFT code (4 atoms): 11 s on 16 vCPUs (Intel Xeon).", "melt, quench and vibrations of the glass with PET-MAD, 6 runs (129 atoms): 2,273 to 2,385 s each on 4 vCPUs (AMD EPYC).", "r²SCAN relaxation of the glass in our DFT code, 6 runs (129 atoms): 110 to 417 s each on 16 vCPUs (AMD EPYC, Intel Xeon).", "levels of the glass in our DFT code, once with HSE06 and twice with dielectric-dependent PBE0, 6 runs (129 atoms): 195 to 565 s each on 16 vCPUs (Intel Xeon).", "melt and quench of the insulator on the channel with PET-MAD, 10 runs (314 atoms): 904 to 1,890 s each on 16 vCPUs (AMD EPYC, Intel Xeon).", "r²SCAN relaxation of the stack in our DFT code, 10 runs (404 atoms): 297 to 702 s each on 16 vCPUs (AMD EPYC, Intel Xeon)."]}